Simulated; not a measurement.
{"formula": "Mg2Pt3Au3", "space_group": "Pmmm", "property": "plasma frequency and Fermi velocity", "method": {"name": "r²SCAN", "program": "The DFT code and BoltzTraP2 26.3.1", "known_error": "In our tests on 28 metals, its plasma frequencies missed the measured ones by 13% in the median and were mostly too high, most of all in the magnets Fe and FeSn, at 1.7 and 2.6 times the measured."}, "notes": ["BoltzTraP2 interpolated the bands from 1836 irreducible k-points. The sums over the Fermi surface are at 300 K, without spin–orbit coupling. The plasma frequency is Drude's, unscreened. All electrons are taken to have one mean free path λ, which isn't calculated. Correlations that make electrons heavier are left out."], "values": {"plasma_frequency_eV": 5.18, "rms_fermi_velocity_1e5_m_per_s": 7.98, "resistivity_times_mean_free_path_1e-16_ohm_m2": 15.6, "lowest_plasma_frequency_eV": 5.02, "highest_plasma_frequency_eV": 5.37, "resistivity_times_mean_free_path_along_best_axis_1e-16_ohm_m2": 14.0, "resistivity_times_mean_free_path_along_worst_axis_1e-16_ohm_m2": 17.1}, "structure": {"cell": {"a": 3.988, "b": 4.009, "c": 8.046}, "sites": [["Mg", "2q", 0, 0, 0.2411], ["Pt", "1b", 0.5, 0, 0], ["Pt", "2t", 0.5, 0.5, 0.2481], ["Au", "1d", 0.5, 0, 0.5], ["Au", "1e", 0, 0.5, 0], ["Au", "1g", 0, 0.5, 0.5]], "relaxed_in": "r²SCAN", "starting_structure": "a calculated one from the Alexandria database"}, "ground_state": {"method": "r²SCAN", "program": "dft", "energy_above_hull_meV_per_atom": 5, "magnetic_order": "none"}, "notes_on_the_results": {"notes": ["The plasma frequency is 5.37 eV along b, 5.13 along c and 5.02 along a, with a root mean square of 5.18. On their own k-mesh, these sums have 0.26 states per eV and atom at the Fermi level.", "The resistivity times λ is 14.0 × 10⁻¹⁶ Ω m² along b, 15.9 along c and 17.1 along a, with a harmonic mean of 15.6."]}, "run_times": {"this_property": ["r²SCAN single point with band energies (8 atoms, 392 k-points, bands at 107 k-points): 22 s on 4 vCPUs (AMD EPYC).", "r²SCAN single point with band energies, 7 runs (8 atoms, 392 k-points): from 12 s (bands at 272 k-points) to 20 s (bands at 918 k-points) on 16 vCPUs (AMD EPYC), summing to 1.9 min.", "BoltzTraP2, band interpolation and Boltzmann transport, 4 runs (8 atoms, 6 bands): from 16 s (107 irreducible k-points) to 37 s (1,836 irreducible k-points) on 4 vCPUs (AMD EPYC), summing to 86 s.", "Together these used 37 vCPU-minutes."]}}